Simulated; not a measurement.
{"material": "amorphous Al₀.₆Si₀.₄O₁.₀₃N₀.₄₄ on GaN", "family": "amorphous insulators on GaN and silicon carbide", "design": {"channel": "GaN", "host": "Al", "guest": "Si", "share": 0.4, "nitrogen": 0.3}, "what": "one periodic stack of amorphous Al₀.₆Si₀.₄O₁.₀₃N₀.₄₄ and GaN(0001), with two interfaces", "formula": "Al33Ga120H18N147O62Si22", "method": "Quenched from the melt with the learned potential PET-MAD, and partly relaxed in r²SCAN with the channel's inner planes held. The barriers use this stack's line-up, HSE06 edges for the channel, and dielectric-dependent PBE0 edges for the vibrating glass. The channel is two mirrored halves, whose backs are capped with hydrogen and face each other across a gap.", "check_against_measurements": {"summary": "Barriers for holes were compared with 18 photoemission values from three groups, mostly of simple oxides on GaN. A change of insulator within one group's values was 0.63 eV off, against 1.03 eV for predicting no change, but among the metal oxides alone it was hardly better than predicting no change. Barriers for electrons failed the same check (1.6 eV off, no better than no change), and oxynitrides, the interface's own dipole and the other properties are unchecked.", "properties": {"barrier for holes": {"bar": "missed, with an error in a change of 0.63 eV, where 0.5 was allowed and predicting no change gives 1.03", "least_change_taken_as_resolved": "0.65 eV"}}, "failed": {"barrier for electrons": "an error in a change of 1.63 eV, against a bar of 0.50 and 1.60 for predicting no change"}}, "known_limit": "Against 12 measured cases on GaN and SiC, ten of this method's conduction edges were within about 0.8 eV, as often high as low. MgO's was about 3 eV too low, and that of an oxide of Al and Ti 1.5 eV too high. So a change in the barrier for electrons between insulators was no better than predicting none.", "caveats": ["By our own rule, a cell is partly crystallised if its cations' strongest Bragg peak is over half a perfect crystal's. Glassy ones have 0.15 to 0.4 of it, and some lie between.", "The hybrid's gaps of these glasses can miss those of real films by about 2 eV either way. Silica's is 9.9 eV against a measured 8.9 (Afanas'ev and Stesmans, 2000), and MgO's barriers on GaN are 2.3 eV for holes and 0.1 for electrons, against a measured 1.2 and 2.8 (Supardan and colleagues, 2019)."], "against_photoemission": "This very pair wasn't compared. In the check's Al₂O₃ on GaN, the insulator's conduction edge over the channel's valence edge is 0.13 eV above the median of 3 series of measurements (whose values span 0.8 eV), and the barrier for holes is within 0.1 eV of the median of 2 series of measurements (whose values span 0.8 eV). In the check's Al₀.₆₄Ti₀.₃₆O₁.₆₈ on GaN, the insulator's conduction edge over the channel's valence edge is 1.55 eV above one group's measured value, and the barrier for holes is 0.66 eV above one group's measured value. Nitrogen moves the valence edge, and this design may miss by another amount.", "quench_ps": 13.8, "partly_crystallised": false, "strongest_bragg_peak_of_the_cations": 0.225, "barriers_ev": {"electrons": 1.88, "holes": 1.265}, "r2scan_gap_at_one_k_point_ev": 0.989, "largest_force_left_ev_angstrom": 0.089, "structure_from_learned_potential": {"lattice_angstrom": [[9.567, 5.524, 0.0], [-9.567, 5.524, 0.0], [0.0, 0.0, 48.141]], "sites_fractional": [["Ga", 0.0046, 0.5094, 0.5838], ["Ga", 0.1667, 0.8367, 0.5832], ["Ga", 0.9905, 0.9921, 0.5817], ["Ga", 0.1622, 0.3339, 0.5834], ["Ga", 0.3339, 0.6712, 0.5863], ["Ga", 0.3271, 0.1687, 0.5785], ["Ga", 0.4994, 0.5021, 0.5827], ["Ga", 0.6672, 0.8439, 0.584], ["Ga", 0.5017, 0.0056, 0.5807], ["Ga", 0.6675, 0.3355, 0.5791], ["Ga", 0.8371, 0.6696, 0.5873], ["Ga", 0.8402, 0.1758, 0.5821], ["N", 0.1711, 0.6717, 0.5695], ["N", 0.3339, 0.0041, 0.5682], ["N", 0.1559, 0.1651, 0.569], ["N", 0.3322, 0.5012, 0.5708], ["N", 0.4988, 0.8352, 0.5702], ["N", 0.499, 0.3363, 0.5682], ["N", 0.6681, 0.6729, 0.5726], ["N", 0.8299, 0.0056, 0.5687], ["N", 0.671, 0.17, 0.5688], ["N", 0.8354, 0.503, 0.5696], ["N", 0.9963, 0.8299, 0.5691], ["N", 0.0036, 0.3429, 0.5693], ["Ga", 0.1677, 0.6673, 0.5295], ["Ga", 0.3325, 0.9991, 0.5282], ["Ga", 0.1638, 0.1664, 0.5284], ["Ga", 0.3329, 0.5007, 0.5297], ["Ga", 0.4993, 0.8322, 0.5293], ["Ga", 0.5, 0.3343, 0.5279], ["Ga", 0.6683, 0.6681, 0.5302], ["Ga", 0.8325, 0.0005, 0.5286], ["Ga", 0.6677, 0.1667, 0.5282], ["Ga", 0.8354, 0.502, 0.5292], ["Ga", 0.9993, 0.8319, 0.5292], ["Ga", 0.0008, 0.3354, 0.5289], ["N", 0.0, 0.5, 0.5156], ["N", 0.1667, 0.8333, 0.5156], ["N", 0.0, 0.0, 0.5156], ["N", 0.1667, 0.3333, 0.5156], ["N", 0.3333, 0.6667, 0.5156], ["N", 0.3333, 0.1667, 0.5156], ["N", 0.5, 0.5, 0.5156], ["N", 0.6667, 0.8333, 0.5156], ["N", 0.5, 0.0, 0.5156], ["N", 0.6667, 0.3333, 0.5156], ["N", 0.8333, 0.6667, 0.5156], ["N", 0.8333, 0.1667, 0.5156], ["Ga", 0.0, 0.5, 0.4749], ["Ga", 0.1667, 0.8333, 0.4749], ["Ga", 0.0, 0.0, 0.4749], ["Ga", 0.1667, 0.3333, 0.4749], ["Ga", 0.3333, 0.6667, 0.4749], ["Ga", 0.3333, 0.1667, 0.4749], ["Ga", 0.5, 0.5, 0.4749], ["Ga", 0.6667, 0.8333, 0.4749], ["Ga", 0.5, 0.0, 0.4749], ["Ga", 0.6667, 0.3333, 0.4749], ["Ga", 0.8333, 0.6667, 0.4749], ["Ga", 0.8333, 0.1667, 0.4749], ["N", 0.1667, 0.6667, 0.4616], ["N", 0.3333, 1.0, 0.4616], ["N", 0.1667, 0.1667, 0.4616], ["N", 0.3333, 0.5, 0.4616], ["N", 0.5, 0.8333, 0.4616], ["N", 0.5, 0.3333, 0.4616], ["N", 0.6667, 0.6667, 0.4616], ["N", 0.8333, 1.0, 0.4616], ["N", 0.6667, 0.1667, 0.4616], ["N", 0.8333, 0.5, 0.4616], ["N", 0.0, 0.8333, 0.4616], ["N", 1.0, 0.3333, 0.4616], ["Ga", 0.1667, 0.6667, 0.421], ["Ga", 0.3333, 1.0, 0.421], ["Ga", 0.1667, 0.1667, 0.421], ["Ga", 0.3333, 0.5, 0.421], ["Ga", 0.5, 0.8333, 0.421], ["Ga", 0.5, 0.3333, 0.421], ["Ga", 0.6667, 0.6667, 0.421], ["Ga", 0.8333, 1.0, 0.421], ["Ga", 0.6667, 0.1667, 0.421], ["Ga", 0.8333, 0.5, 0.421], ["Ga", 0.0, 0.8333, 0.421], ["Ga", 1.0, 0.3333, 0.421], ["N", 0.0, 0.5, 0.4077], ["N", 0.1667, 0.8333, 0.4077], ["N", 0.0, 0.0, 0.4077], ["N", 0.1667, 0.3333, 0.4077], ["N", 0.3333, 0.6667, 0.4077], ["N", 0.3333, 0.1667, 0.4077], ["N", 0.5, 0.5, 0.4077], ["N", 0.6667, 0.8333, 0.4077], ["N", 0.5, 0.0, 0.4077], ["N", 0.6667, 0.3333, 0.4077], ["N", 0.8333, 0.6667, 0.4077], ["N", 0.8333, 0.1667, 0.4077], ["Ga", 0.0, 0.5, 0.367], ["Ga", 0.1667, 0.8333, 0.367], ["Ga", 0.0, 0.0, 0.367], ["Ga", 0.1667, 0.3333, 0.367], ["Ga", 0.3333, 0.6667, 0.367], ["Ga", 0.3333, 0.1667, 0.367], ["Ga", 0.5, 0.5, 0.367], ["Ga", 0.6667, 0.8333, 0.367], ["Ga", 0.5, 0.0, 0.367], ["Ga", 0.6667, 0.3333, 0.367], ["Ga", 0.8333, 0.6667, 0.367], ["Ga", 0.8333, 0.1667, 0.367], ["N", 0.1667, 0.6667, 0.3537], ["N", 0.3333, 1.0, 0.3537], ["N", 0.1667, 0.1667, 0.3537], ["N", 0.3333, 0.5, 0.3537], ["N", 0.5, 0.8333, 0.3537], ["N", 0.5, 0.3333, 0.3537], ["N", 0.6667, 0.6667, 0.3537], ["N", 0.8333, 1.0, 0.3537], ["N", 0.6667, 0.1667, 0.3537], ["N", 0.8333, 0.5, 0.3537], ["N", 0.0, 0.8333, 0.3537], ["N", 1.0, 0.3333, 0.3537], ["H", 0.3333, 1.0, 0.3325], ["H", 0.1667, 0.1667, 0.3325], ["H", 0.3333, 0.5, 0.3325], ["H", 0.5, 0.8333, 0.3325], ["H", 0.6667, 0.6667, 0.3325], ["H", 0.6667, 0.1667, 0.3325], ["H", 0.8333, 0.5, 0.3325], ["H", 0.0, 0.8333, 0.3325], ["H", 1.0, 0.3333, 0.3325], ["Ga", 0.9985, 0.4944, 0.0059], ["Ga", 0.1801, 0.8339, 0.9992], ["Ga", 0.0003, 0.9955, 0.9979], ["Ga", 0.1708, 0.3313, 0.9972], ["Ga", 0.3326, 0.6622, 0.9988], ["Ga", 0.3241, 0.1649, 0.0013], ["Ga", 0.5011, 0.5025, 0.9991], ["Ga", 0.6672, 0.831, 0.0034], ["Ga", 0.5104, 0.0139, 0.9986], ["Ga", 0.6434, 0.3, 0.9961], ["Ga", 0.8322, 0.6579, 0.0031], ["Ga", 0.831, 0.1559, 0.9996], ["N", 0.1647, 0.6634, 0.0139], ["N", 0.3371, 0.0028, 0.014], ["N", 0.1587, 0.1615, 0.0141], ["N", 0.3356, 0.4983, 0.0137], ["N", 0.5002, 0.838, 0.0119], ["N", 0.4978, 0.3328, 0.0112], ["N", 0.6652, 0.6638, 0.015], ["N", 0.837, 0.9951, 0.014], ["N", 0.676, 0.1656, 0.0155], ["N", 0.824, 0.4827, 0.0121], ["N", 0.0061, 0.8295, 0.0113], ["N", 0.9999, 0.3268, 0.0116], ["Ga", 0.168, 0.668, 0.0545], ["Ga", 0.3343, 0.0006, 0.0539], ["Ga", 0.1653, 0.1662, 0.0538], ["Ga", 0.3336, 0.4995, 0.0535], ["Ga", 0.4994, 0.8348, 0.0533], ["Ga", 0.5003, 0.3339, 0.053], ["Ga", 0.6652, 0.6657, 0.0549], ["Ga", 0.8349, 0.0001, 0.0542], ["Ga", 0.6677, 0.1668, 0.0545], ["Ga", 0.8304, 0.4962, 0.0539], ["Ga", 0.0022, 0.8347, 0.0531], ["Ga", 0.0003, 0.3303, 0.0537], ["N", 0.0, 0.5, 0.0672], ["N", 0.1667, 0.8333, 0.0672], ["N", 0.0, 0.0, 0.0672], ["N", 0.1667, 0.3333, 0.0672], ["N", 0.3333, 0.6667, 0.0672], ["N", 0.3333, 0.1667, 0.0672], ["N", 0.5, 0.5, 0.0672], ["N", 0.6667, 0.8333, 0.0672], ["N", 0.5, 0.0, 0.0672], ["N", 0.6667, 0.3333, 0.0672], ["N", 0.8333, 0.6667, 0.0672], ["N", 0.8333, 0.1667, 0.0672], ["Ga", 0.0, 0.5, 0.1079], ["Ga", 0.1667, 0.8333, 0.1079], ["Ga", 0.0, 0.0, 0.1079], ["Ga", 0.1667, 0.3333, 0.1079], ["Ga", 0.3333, 0.6667, 0.1079], ["Ga", 0.3333, 0.1667, 0.1079], ["Ga", 0.5, 0.5, 0.1079], ["Ga", 0.6667, 0.8333, 0.1079], ["Ga", 0.5, 0.0, 0.1079], ["Ga", 0.6667, 0.3333, 0.1079], ["Ga", 0.8333, 0.6667, 0.1079], ["Ga", 0.8333, 0.1667, 0.1079], ["N", 0.1667, 0.6667, 0.1212], ["N", 0.3333, 1.0, 0.1212], ["N", 0.1667, 0.1667, 0.1212], ["N", 0.3333, 0.5, 0.1212], ["N", 0.5, 0.8333, 0.1212], ["N", 0.5, 0.3333, 0.1212], ["N", 0.6667, 0.6667, 0.1212], ["N", 0.8333, 1.0, 0.1212], ["N", 0.6667, 0.1667, 0.1212], ["N", 0.8333, 0.5, 0.1212], ["N", 0.0, 0.8333, 0.1212], ["N", 1.0, 0.3333, 0.1212], ["Ga", 0.1667, 0.6667, 0.1618], ["Ga", 0.3333, 1.0, 0.1618], ["Ga", 0.1667, 0.1667, 0.1618], ["Ga", 0.3333, 0.5, 0.1618], ["Ga", 0.5, 0.8333, 0.1618], ["Ga", 0.5, 0.3333, 0.1618], ["Ga", 0.6667, 0.6667, 0.1618], ["Ga", 0.8333, 1.0, 0.1618], ["Ga", 0.6667, 0.1667, 0.1618], ["Ga", 0.8333, 0.5, 0.1618], ["Ga", 0.0, 0.8333, 0.1618], ["Ga", 1.0, 0.3333, 0.1618], ["N", 0.0, 0.5, 0.1751], ["N", 0.1667, 0.8333, 0.1751], ["N", 0.0, 0.0, 0.1751], ["N", 0.1667, 0.3333, 0.1751], ["N", 0.3333, 0.6667, 0.1751], ["N", 0.3333, 0.1667, 0.1751], ["N", 0.5, 0.5, 0.1751], ["N", 0.6667, 0.8333, 0.1751], ["N", 0.5, 0.0, 0.1751], ["N", 0.6667, 0.3333, 0.1751], ["N", 0.8333, 0.6667, 0.1751], ["N", 0.8333, 0.1667, 0.1751], ["Ga", 0.0, 0.5, 0.2158], ["Ga", 0.1667, 0.8333, 0.2158], ["Ga", 0.0, 0.0, 0.2158], ["Ga", 0.1667, 0.3333, 0.2158], ["Ga", 0.3333, 0.6667, 0.2158], ["Ga", 0.3333, 0.1667, 0.2158], ["Ga", 0.5, 0.5, 0.2158], ["Ga", 0.6667, 0.8333, 0.2158], ["Ga", 0.5, 0.0, 0.2158], ["Ga", 0.6667, 0.3333, 0.2158], ["Ga", 0.8333, 0.6667, 0.2158], ["Ga", 0.8333, 0.1667, 0.2158], ["N", 0.1667, 0.6667, 0.2291], ["N", 0.3333, 1.0, 0.2291], ["N", 0.1667, 0.1667, 0.2291], ["N", 0.3333, 0.5, 0.2291], ["N", 0.5, 0.8333, 0.2291], ["N", 0.5, 0.3333, 0.2291], ["N", 0.6667, 0.6667, 0.2291], ["N", 0.8333, 1.0, 0.2291], ["N", 0.6667, 0.1667, 0.2291], ["N", 0.8333, 0.5, 0.2291], ["N", 0.0, 0.8333, 0.2291], ["N", 1.0, 0.3333, 0.2291], ["H", 0.3333, 1.0, 0.2503], ["H", 0.1667, 0.1667, 0.2503], ["H", 0.3333, 0.5, 0.2503], ["H", 0.5, 0.8333, 0.2503], ["H", 0.6667, 0.6667, 0.2503], ["H", 0.6667, 0.1667, 0.2503], ["H", 0.8333, 0.5, 0.2503], ["H", 0.0, 0.8333, 0.2503], ["H", 1.0, 0.3333, 0.2503], ["O", 0.3223, 0.7543, 0.9037], ["O", 0.1245, 0.3901, 0.8231], ["N", 0.8816, 0.4678, 0.6963], ["Al", 0.405, 0.8241, 0.7716], ["Al", 0.939, 0.6546, 0.7026], ["O", 0.1601, 0.0355, 0.8576], ["Si", 0.7411, 0.3675, 0.6795], ["O", 0.4468, 0.1552, 0.6538], ["O", 0.6574, 0.8977, 0.6249], ["Si", 0.2405, 0.7681, 0.6865], ["O", 0.6476, 0.3188, 0.6187], ["O", 0.8743, 0.2068, 0.6202], ["O", 0.0472, 0.5446, 0.6227], ["O", 0.5023, 0.57, 0.7707], ["O", 0.566, 0.5071, 0.8957], ["O", 0.5415, 0.4319, 0.737], ["O", 0.8974, 0.1866, 0.8038], ["Al", 0.3709, 0.3971, 0.7548], ["Al", 0.4581, 0.9436, 0.8893], ["Si", 0.7048, 0.1974, 0.8663], ["Al", 0.3377, 0.0755, 0.8497], ["Si", 0.808, 0.9253, 0.6401], ["O", 0.0873, 0.9762, 0.7561], ["O", 0.6996, 0.8238, 0.9635], ["O", 0.6724, 0.5162, 0.8304], ["O", 0.3765, 0.4576, 0.8155], ["Al", 0.6623, 0.4865, 0.6351], ["N", 0.4328, 0.1703, 0.8172], ["Si", 0.421, 0.115, 0.785], ["Al", 0.2172, 0.1788, 0.883], ["Si", 0.4565, 0.2703, 0.6781], ["Si", 0.6914, 0.6712, 0.9509], ["O", 0.7945, 0.976, 0.9165], ["Si", 0.9897, 0.2491, 0.7406], ["N", 0.6205, 0.412, 0.6715], ["Si", 0.2702, 0.5955, 0.8898], ["Si", 0.48, 0.3372, 0.9009], ["O", 0.2993, 0.1623, 0.6171], ["O", 0.3203, 0.5197, 0.9112], ["Si", 0.9306, 0.0381, 0.6948], ["Si", 0.1589, 0.1292, 0.7735], ["O", 0.9537, 0.519, 0.8328], ["O", 0.1083, 0.5136, 0.8811], ["Al", 0.7403, 0.7035, 0.833], ["Si", 0.0611, 0.247, 0.8013], ["Al", 0.0228, 0.6919, 0.6373], ["O", 0.8799, 0.0196, 0.8537], ["Al", 0.3137, 0.0148, 0.6307], ["N", 0.4952, 0.0213, 0.6204], ["O", 0.5845, 0.318, 0.9209], ["O", 0.3207, 0.2685, 0.9148], ["N", 0.6463, 0.117, 0.8961], ["Al", 0.3601, 0.038, 0.9526], ["O", 0.781, 0.6744, 0.713], ["O", 0.0194, 0.7425, 0.7356], ["Al", 0.1888, 0.8846, 0.7475], ["Al", 0.3508, 0.7841, 0.9409], ["O", 0.9065, 0.9258, 0.6159], ["O", 0.9825, 0.9296, 0.7034], ["O", 0.2721, 0.1184, 0.9639], ["Si", 0.9952, 0.2394, 0.6428], ["Si", 0.6475, 0.1025, 0.7514], ["O", 0.3359, 0.3023, 0.6694], ["O", 0.5244, 0.5516, 0.9581], ["O", 0.0178, 0.1766, 0.7131], ["O", 0.3752, 0.6944, 0.7955], ["N", 0.5747, 0.1918, 0.7642], ["O", 0.5628, 0.8675, 0.8756], ["N", 0.5442, 0.1455, 0.9667], ["Al", 0.6272, 0.6177, 0.7406], ["Al", 0.0513, 0.4621, 0.6969], ["O", 0.5388, 0.9018, 0.9391], ["O", 0.2662, 0.8608, 0.9627], ["O", 0.0294, 0.4015, 0.7307], ["O", 0.8813, 0.2672, 0.8606], ["O", 0.7677, 0.804, 0.7536], ["Al", 0.4692, 0.8538, 0.6385], ["O", 0.7635, 0.9364, 0.7079], ["O", 0.781, 0.0974, 0.9629], ["Al", 0.1772, 0.1746, 0.9423], ["N", 0.165, 0.853, 0.6217], ["O", 0.0462, 0.3761, 0.6645], ["N", 0.3473, 0.6758, 0.6262], ["O", 0.6872, 0.3296, 0.8557], ["N", 0.1638, 0.3366, 0.6247], ["Si", 0.3579, 0.6168, 0.7188], ["O", 0.7865, 0.6239, 0.9671], ["Al", 0.183, 0.5197, 0.6379], ["N", 0.2421, 0.6142, 0.6934], ["O", 0.4027, 0.0204, 0.9189], ["Si", 0.5904, 0.1766, 0.6373], ["Al", 0.5288, 0.7202, 0.8569], ["Si", 0.458, 0.6135, 0.8005], ["Al", 0.539, 0.3284, 0.8387], ["Al", 0.0139, 0.9852, 0.8356], ["O", 0.2002, 0.302, 0.8627], ["O", 0.0837, 0.0701, 0.9103], ["N", 0.1039, 0.1191, 0.807], ["N", 0.1113, 0.2596, 0.7659], ["O", 0.0009, 0.0068, 0.9592], ["N", 0.8164, 0.1374, 0.7481], ["N", 0.2009, 0.3285, 0.96], ["O", 0.4939, 0.4573, 0.6217], ["Si", 0.4394, 0.0091, 0.702], ["Al", 0.8294, 0.1265, 0.8357], ["O", 0.7431, 0.7908, 0.6606], ["N", 0.4205, 0.2533, 0.8693], ["N", 0.7011, 0.7455, 0.868], ["O", 0.7051, 0.2221, 0.6633], ["N", 0.7848, 0.7386, 0.9213], ["Si", 0.2722, 0.4335, 0.8428], ["Al", 0.7011, 0.7615, 0.6944], ["O", 0.2769, 0.8902, 0.7147], ["N", 0.0762, 0.718, 0.6754], ["N", 0.336, 0.2111, 0.7643], ["N", 0.3262, 0.9401, 0.7736], ["O", 0.3681, 0.9496, 0.8609], ["Al", 0.0199, 0.4352, 0.8512], ["Al", 0.9321, 0.8431, 0.7364], ["Al", 0.5849, 0.1642, 0.9268], ["O", 0.3098, 0.4607, 0.7288], ["O", 0.5734, 0.0351, 0.7202], ["Al", 0.8141, 0.5092, 0.8488], ["O", 0.9055, 0.8195, 0.8224], ["O", 0.5932, 0.94, 0.7657], ["O", 0.6604, 0.0867, 0.8403], ["N", 0.313, 0.6379, 0.9616], ["Al", 0.3272, 0.4979, 0.9463], ["O", 0.5392, 0.6717, 0.713], ["Al", 0.734, 0.9429, 0.7456], ["Al", 0.7431, 0.9265, 0.8805], ["Si", 0.6997, 0.9582, 0.945], ["O", 0.3667, 0.7284, 0.7408], ["Al", 0.3205, 0.3184, 0.6336], ["N", 0.8353, 0.6223, 0.6254], ["Al", 0.9303, 0.9324, 0.9265], ["Si", 0.7238, 0.6429, 0.8918], ["N", 0.4037, 0.8976, 0.6732], ["N", 0.3484, 0.5916, 0.8581], ["Al", 0.4925, 0.2553, 0.7399], ["N", 0.9197, 0.0769, 0.6606], ["O", 0.5914, 0.716, 0.8199], ["O", 0.8341, 0.606, 0.8781], ["N", 0.4512, 0.1727, 0.7056]]}, "structure_after_r2scan": {"lattice_angstrom": [[9.567, 5.524, 0.0], [-9.567, 5.524, 0.0], [0.0, 0.0, 48.141]], "sites_fractional": [["Ga", 0.0043, 0.5101, 0.5838], ["Ga", 0.1663, 0.8375, 0.5835], ["Ga", 0.99, 0.993, 0.5818], ["Ga", 0.1621, 0.3349, 0.5833], ["Ga", 0.3345, 0.6722, 0.5864], ["Ga", 0.3273, 0.1706, 0.5785], ["Ga", 0.4996, 0.5035, 0.5828], ["Ga", 0.6675, 0.8455, 0.5843], ["Ga", 0.5019, 0.0067, 0.5808], ["Ga", 0.6676, 0.3362, 0.5793], ["Ga", 0.8368, 0.6704, 0.5875], ["Ga", 0.8405, 0.177, 0.5822], ["N", 0.1711, 0.6726, 0.5696], ["N", 0.3341, 0.0057, 0.5684], ["N", 0.1558, 0.1659, 0.569], ["N", 0.3325, 0.5021, 0.5708], ["N", 0.4992, 0.8366, 0.5702], ["N", 0.4997, 0.3376, 0.5683], ["N", 0.6681, 0.6743, 0.5726], ["N", 0.83, 0.0067, 0.5688], ["N", 0.6713, 0.171, 0.5689], ["N", 0.8352, 0.5035, 0.5697], ["N", 0.9963, 0.8311, 0.5692], ["N", 0.0036, 0.3439, 0.5693], ["Ga", 0.1678, 0.6675, 0.5295], ["Ga", 0.3325, 0.9992, 0.5283], ["Ga", 0.1636, 0.1664, 0.5285], ["Ga", 0.333, 0.5008, 0.5297], ["Ga", 0.4993, 0.8323, 0.5294], ["Ga", 0.5002, 0.3345, 0.528], ["Ga", 0.6683, 0.6684, 0.5303], ["Ga", 0.8324, 0.0006, 0.5287], ["Ga", 0.6678, 0.1669, 0.5283], ["Ga", 0.8354, 0.5021, 0.5292], ["Ga", 0.9992, 0.8319, 0.5292], ["Ga", 0.0009, 0.3356, 0.5289], ["N", 0.0, 0.5, 0.5156], ["N", 0.1667, 0.8333, 0.5156], ["N", 0.0, 0.0, 0.5156], ["N", 0.1667, 0.3333, 0.5156], ["N", 0.3333, 0.6667, 0.5156], ["N", 0.3333, 0.1667, 0.5156], ["N", 0.5, 0.5, 0.5156], ["N", 0.6667, 0.8333, 0.5156], ["N", 0.5, 0.0, 0.5156], ["N", 0.6667, 0.3333, 0.5156], ["N", 0.8333, 0.6667, 0.5156], ["N", 0.8333, 0.1667, 0.5156], ["Ga", 0.0, 0.5, 0.4749], ["Ga", 0.1667, 0.8333, 0.4749], ["Ga", 0.0, 0.0, 0.4749], ["Ga", 0.1667, 0.3333, 0.4749], ["Ga", 0.3333, 0.6667, 0.4749], ["Ga", 0.3333, 0.1667, 0.4749], ["Ga", 0.5, 0.5, 0.4749], ["Ga", 0.6667, 0.8333, 0.4749], ["Ga", 0.5, 0.0, 0.4749], ["Ga", 0.6667, 0.3333, 0.4749], ["Ga", 0.8333, 0.6667, 0.4749], ["Ga", 0.8333, 0.1667, 0.4749], ["N", 0.1667, 0.6667, 0.4616], ["N", 0.3333, 1.0, 0.4616], ["N", 0.1667, 0.1667, 0.4616], ["N", 0.3333, 0.5, 0.4616], ["N", 0.5, 0.8333, 0.4616], ["N", 0.5, 0.3333, 0.4616], ["N", 0.6667, 0.6667, 0.4616], ["N", 0.8333, 1.0, 0.4616], ["N", 0.6667, 0.1667, 0.4616], ["N", 0.8333, 0.5, 0.4616], ["N", 0.0, 0.8333, 0.4616], ["N", 1.0, 0.3333, 0.4616], ["Ga", 0.1667, 0.6667, 0.421], ["Ga", 0.3333, 1.0, 0.421], ["Ga", 0.1667, 0.1667, 0.421], ["Ga", 0.3333, 0.5, 0.421], ["Ga", 0.5, 0.8333, 0.421], ["Ga", 0.5, 0.3333, 0.421], ["Ga", 0.6667, 0.6667, 0.421], ["Ga", 0.8333, 1.0, 0.421], ["Ga", 0.6667, 0.1667, 0.421], ["Ga", 0.8333, 0.5, 0.421], ["Ga", 0.0, 0.8333, 0.421], ["Ga", 1.0, 0.3333, 0.421], ["N", 0.0, 0.5, 0.4077], ["N", 0.1667, 0.8333, 0.4077], ["N", 0.0, 0.0, 0.4077], ["N", 0.1667, 0.3333, 0.4077], ["N", 0.3333, 0.6667, 0.4077], ["N", 0.3333, 0.1667, 0.4077], ["N", 0.5, 0.5, 0.4077], ["N", 0.6667, 0.8333, 0.4077], ["N", 0.5, 0.0, 0.4077], ["N", 0.6667, 0.3333, 0.4077], ["N", 0.8333, 0.6667, 0.4077], ["N", 0.8333, 0.1667, 0.4077], ["Ga", 0.0, 0.5, 0.367], ["Ga", 0.1667, 0.8333, 0.367], ["Ga", 0.0, 0.0, 0.367], ["Ga", 0.1667, 0.3333, 0.367], ["Ga", 0.3333, 0.6667, 0.367], ["Ga", 0.3333, 0.1667, 0.367], ["Ga", 0.5, 0.5, 0.367], ["Ga", 0.6667, 0.8333, 0.367], ["Ga", 0.5, 0.0, 0.367], ["Ga", 0.6667, 0.3333, 0.367], ["Ga", 0.8333, 0.6667, 0.367], ["Ga", 0.8333, 0.1667, 0.367], ["N", 0.1667, 0.6667, 0.3537], ["N", 0.3333, 1.0, 0.3537], ["N", 0.1667, 0.1667, 0.3537], ["N", 0.3333, 0.5, 0.3537], ["N", 0.5, 0.8333, 0.3537], ["N", 0.5, 0.3333, 0.3537], ["N", 0.6667, 0.6667, 0.3537], ["N", 0.8333, 1.0, 0.3537], ["N", 0.6667, 0.1667, 0.3537], ["N", 0.8333, 0.5, 0.3537], ["N", 0.0, 0.8333, 0.3537], ["N", 1.0, 0.3333, 0.3537], ["H", 0.3333, 1.0, 0.3325], ["H", 0.1667, 0.1667, 0.3325], ["H", 0.3333, 0.5, 0.3325], ["H", 0.5, 0.8333, 0.3325], ["H", 0.6667, 0.6667, 0.3325], ["H", 0.6667, 0.1667, 0.3325], ["H", 0.8333, 0.5, 0.3325], ["H", 0.0, 0.8333, 0.3325], ["H", 1.0, 0.3333, 0.3325], ["Ga", 0.9992, 0.4938, 0.0056], ["Ga", 0.1805, 0.8325, 0.9991], ["Ga", 0.0004, 0.9939, 0.9979], ["Ga", 0.1707, 0.3292, 0.9971], ["Ga", 0.3324, 0.66, 0.9985], ["Ga", 0.3241, 0.1633, 0.001], ["Ga", 0.501, 0.5013, 0.9988], ["Ga", 0.6678, 0.8298, 0.0031], ["Ga", 0.5107, 0.0129, 0.9986], ["Ga", 0.644, 0.2996, 0.996], ["Ga", 0.8316, 0.6563, 0.003], ["Ga", 0.8302, 0.154, 0.9997], ["N", 0.1656, 0.6626, 0.0138], ["N", 0.3375, 0.0018, 0.014], ["N", 0.159, 0.1596, 0.014], ["N", 0.3356, 0.4966, 0.0137], ["N", 0.501, 0.8368, 0.0117], ["N", 0.4976, 0.3314, 0.0112], ["N", 0.6651, 0.6628, 0.0149], ["N", 0.8373, 0.9936, 0.014], ["N", 0.6759, 0.1647, 0.0155], ["N", 0.8247, 0.482, 0.0122], ["N", 0.0058, 0.8277, 0.0113], ["N", 0.9997, 0.3255, 0.0115], ["Ga", 0.168, 0.668, 0.0544], ["Ga", 0.3344, 0.0006, 0.0539], ["Ga", 0.1653, 0.1659, 0.0537], ["Ga", 0.3338, 0.4993, 0.0534], ["Ga", 0.4995, 0.8348, 0.053], ["Ga", 0.5001, 0.3337, 0.0529], ["Ga", 0.665, 0.6656, 0.0547], ["Ga", 0.8349, 0.9999, 0.0541], ["Ga", 0.6678, 0.1668, 0.0545], ["Ga", 0.8304, 0.496, 0.0537], ["Ga", 0.0023, 0.8345, 0.0529], ["Ga", 0.0002, 0.3301, 0.0535], ["N", 0.0, 0.5, 0.0672], ["N", 0.1667, 0.8333, 0.0672], ["N", 0.0, 0.0, 0.0672], ["N", 0.1667, 0.3333, 0.0672], ["N", 0.3333, 0.6667, 0.0672], ["N", 0.3333, 0.1667, 0.0672], ["N", 0.5, 0.5, 0.0672], ["N", 0.6667, 0.8333, 0.0672], ["N", 0.5, 0.0, 0.0672], ["N", 0.6667, 0.3333, 0.0672], ["N", 0.8333, 0.6667, 0.0672], ["N", 0.8333, 0.1667, 0.0672], ["Ga", 0.0, 0.5, 0.1079], ["Ga", 0.1667, 0.8333, 0.1079], ["Ga", 0.0, 0.0, 0.1079], ["Ga", 0.1667, 0.3333, 0.1079], ["Ga", 0.3333, 0.6667, 0.1079], ["Ga", 0.3333, 0.1667, 0.1079], ["Ga", 0.5, 0.5, 0.1079], ["Ga", 0.6667, 0.8333, 0.1079], ["Ga", 0.5, 0.0, 0.1079], ["Ga", 0.6667, 0.3333, 0.1079], ["Ga", 0.8333, 0.6667, 0.1079], ["Ga", 0.8333, 0.1667, 0.1079], ["N", 0.1667, 0.6667, 0.1212], ["N", 0.3333, 1.0, 0.1212], ["N", 0.1667, 0.1667, 0.1212], ["N", 0.3333, 0.5, 0.1212], ["N", 0.5, 0.8333, 0.1212], ["N", 0.5, 0.3333, 0.1212], ["N", 0.6667, 0.6667, 0.1212], ["N", 0.8333, 1.0, 0.1212], ["N", 0.6667, 0.1667, 0.1212], ["N", 0.8333, 0.5, 0.1212], ["N", 0.0, 0.8333, 0.1212], ["N", 1.0, 0.3333, 0.1212], ["Ga", 0.1667, 0.6667, 0.1618], ["Ga", 0.3333, 1.0, 0.1618], ["Ga", 0.1667, 0.1667, 0.1618], ["Ga", 0.3333, 0.5, 0.1618], ["Ga", 0.5, 0.8333, 0.1618], ["Ga", 0.5, 0.3333, 0.1618], ["Ga", 0.6667, 0.6667, 0.1618], ["Ga", 0.8333, 1.0, 0.1618], ["Ga", 0.6667, 0.1667, 0.1618], ["Ga", 0.8333, 0.5, 0.1618], ["Ga", 0.0, 0.8333, 0.1618], ["Ga", 1.0, 0.3333, 0.1618], ["N", 0.0, 0.5, 0.1751], ["N", 0.1667, 0.8333, 0.1751], ["N", 0.0, 0.0, 0.1751], ["N", 0.1667, 0.3333, 0.1751], ["N", 0.3333, 0.6667, 0.1751], ["N", 0.3333, 0.1667, 0.1751], ["N", 0.5, 0.5, 0.1751], ["N", 0.6667, 0.8333, 0.1751], ["N", 0.5, 0.0, 0.1751], ["N", 0.6667, 0.3333, 0.1751], ["N", 0.8333, 0.6667, 0.1751], ["N", 0.8333, 0.1667, 0.1751], ["Ga", 0.0, 0.5, 0.2158], ["Ga", 0.1667, 0.8333, 0.2158], ["Ga", 0.0, 0.0, 0.2158], ["Ga", 0.1667, 0.3333, 0.2158], ["Ga", 0.3333, 0.6667, 0.2158], ["Ga", 0.3333, 0.1667, 0.2158], ["Ga", 0.5, 0.5, 0.2158], ["Ga", 0.6667, 0.8333, 0.2158], ["Ga", 0.5, 0.0, 0.2158], ["Ga", 0.6667, 0.3333, 0.2158], ["Ga", 0.8333, 0.6667, 0.2158], ["Ga", 0.8333, 0.1667, 0.2158], ["N", 0.1667, 0.6667, 0.2291], ["N", 0.3333, 1.0, 0.2291], ["N", 0.1667, 0.1667, 0.2291], ["N", 0.3333, 0.5, 0.2291], ["N", 0.5, 0.8333, 0.2291], ["N", 0.5, 0.3333, 0.2291], ["N", 0.6667, 0.6667, 0.2291], ["N", 0.8333, 1.0, 0.2291], ["N", 0.6667, 0.1667, 0.2291], ["N", 0.8333, 0.5, 0.2291], ["N", 0.0, 0.8333, 0.2291], ["N", 1.0, 0.3333, 0.2291], ["H", 0.3333, 1.0, 0.2503], ["H", 0.1667, 0.1667, 0.2503], ["H", 0.3333, 0.5, 0.2503], ["H", 0.5, 0.8333, 0.2503], ["H", 0.6667, 0.6667, 0.2503], ["H", 0.6667, 0.1667, 0.2503], ["H", 0.8333, 0.5, 0.2503], ["H", 0.0, 0.8333, 0.2503], ["H", 1.0, 0.3333, 0.2503], ["O", 0.3226, 0.752, 0.9036], ["O", 0.1219, 0.3888, 0.8232], ["N", 0.8804, 0.4689, 0.6963], ["Al", 0.4054, 0.8281, 0.7719], ["Al", 0.9375, 0.6556, 0.7027], ["O", 0.1598, 0.0317, 0.8573], ["Si", 0.7393, 0.3679, 0.6797], ["O", 0.4447, 0.1542, 0.6541], ["O", 0.6572, 0.9006, 0.6248], ["Si", 0.2402, 0.7701, 0.6868], ["O", 0.6462, 0.3196, 0.619], ["O", 0.874, 0.2096, 0.6202], ["O", 0.0462, 0.5461, 0.6225], ["O", 0.507, 0.5753, 0.771], ["O", 0.5653, 0.5061, 0.896], ["O", 0.5433, 0.4361, 0.737], ["O", 0.8959, 0.1855, 0.804], ["Al", 0.3746, 0.4014, 0.7553], ["Al", 0.4609, 0.9425, 0.8892], ["Si", 0.7061, 0.1952, 0.8666], ["Al", 0.3379, 0.0726, 0.8495], ["Si", 0.808, 0.9299, 0.6401], ["O", 0.0885, 0.9806, 0.7556], ["O", 0.7004, 0.8206, 0.9633], ["O", 0.6712, 0.5133, 0.8301], ["O", 0.3722, 0.4571, 0.8144], ["Al", 0.6614, 0.4884, 0.6351], ["N", 0.4318, 0.1689, 0.8171], ["Si", 0.4205, 0.1168, 0.7847], ["Al", 0.2173, 0.1765, 0.8825], ["Si", 0.4553, 0.2711, 0.6781], ["Si", 0.6905, 0.6673, 0.9504], ["O", 0.796, 0.9732, 0.9166], ["Si", 0.9887, 0.2526, 0.7405], ["N", 0.6196, 0.4126, 0.6714], ["Si", 0.2683, 0.5941, 0.8892], ["Si", 0.4782, 0.3353, 0.9007], ["O", 0.3004, 0.1663, 0.617], ["O", 0.3124, 0.5143, 0.9108], ["Si", 0.9305, 0.0424, 0.6948], ["Si", 0.1597, 0.133, 0.7732], ["O", 0.9499, 0.5157, 0.8315], ["O", 0.1074, 0.5164, 0.8798], ["Al", 0.7412, 0.7018, 0.8327], ["Si", 0.0592, 0.2461, 0.801], ["Al", 0.0224, 0.6939, 0.6376], ["O", 0.8827, 0.0183, 0.854], ["Al", 0.3134, 0.0185, 0.6302], ["N", 0.4935, 0.0225, 0.6205], ["O", 0.5809, 0.315, 0.9211], ["O", 0.3192, 0.2671, 0.9146], ["N", 0.6492, 0.1161, 0.8965], ["Al", 0.3616, 0.0353, 0.9524], ["O", 0.781, 0.678, 0.7126], ["O", 0.0194, 0.7461, 0.7353], ["Al", 0.1881, 0.8866, 0.7475], ["Al", 0.351, 0.78, 0.9407], ["O", 0.9077, 0.9306, 0.6162], ["O", 0.984, 0.9354, 0.7031], ["O", 0.273, 0.1154, 0.9636], ["Si", 0.9952, 0.2427, 0.6428], ["Si", 0.6476, 0.1062, 0.7514], ["O", 0.335, 0.3035, 0.6694], ["O", 0.523, 0.5492, 0.9579], ["O", 0.0176, 0.1813, 0.7129], ["O", 0.3766, 0.6982, 0.7957], ["N", 0.5748, 0.1954, 0.7643], ["O", 0.5646, 0.8637, 0.8766], ["N", 0.5456, 0.144, 0.9668], ["Al", 0.629, 0.6218, 0.7405], ["Al", 0.0514, 0.4653, 0.697], ["O", 0.5389, 0.8973, 0.9392], ["O", 0.2684, 0.8587, 0.9629], ["O", 0.0284, 0.4054, 0.7308], ["O", 0.8831, 0.2674, 0.8606], ["O", 0.7692, 0.8083, 0.7533], ["Al", 0.4677, 0.855, 0.6387], ["O", 0.7643, 0.9409, 0.7079], ["O", 0.7804, 0.0926, 0.9632], ["Al", 0.178, 0.1717, 0.9419], ["N", 0.1657, 0.855, 0.622], ["O", 0.0464, 0.3791, 0.6644], ["N", 0.3469, 0.6769, 0.6263], ["O", 0.6851, 0.3245, 0.8554], ["N", 0.1631, 0.3391, 0.6247], ["Si", 0.358, 0.62, 0.7194], ["O", 0.7824, 0.6178, 0.9673], ["Al", 0.1821, 0.5216, 0.6375], ["N", 0.2419, 0.617, 0.6942], ["O", 0.4051, 0.0176, 0.919], ["Si", 0.5889, 0.1773, 0.6376], ["Al", 0.5302, 0.7176, 0.8573], ["Si", 0.4576, 0.6157, 0.8005], ["Al", 0.5374, 0.3246, 0.8387], ["Al", 0.015, 0.984, 0.8351], ["O", 0.1999, 0.2997, 0.8621], ["O", 0.0837, 0.0657, 0.9101], ["N", 0.1033, 0.1194, 0.8067], ["N", 0.1091, 0.261, 0.7657], ["O", 0.0016, 0.0012, 0.9593], ["N", 0.8161, 0.1406, 0.7481], ["N", 0.1994, 0.3239, 0.96], ["O", 0.4935, 0.4598, 0.6218], ["Si", 0.4394, 0.0107, 0.702], ["Al", 0.832, 0.1251, 0.8361], ["O", 0.7433, 0.7962, 0.6607], ["N", 0.4192, 0.2507, 0.8693], ["N", 0.7041, 0.7432, 0.868], ["O", 0.7026, 0.2219, 0.6636], ["N", 0.7867, 0.7352, 0.9212], ["Si", 0.2714, 0.4321, 0.8424], ["Al", 0.7004, 0.7656, 0.6944], ["O", 0.2764, 0.8931, 0.7146], ["N", 0.0758, 0.7197, 0.6756], ["N", 0.3372, 0.215, 0.7643], ["N", 0.3254, 0.9428, 0.7734], ["O", 0.3711, 0.9494, 0.8611], ["Al", 0.0193, 0.4354, 0.8499], ["Al", 0.9338, 0.8478, 0.7359], ["Al", 0.5857, 0.1636, 0.9267], ["O", 0.311, 0.4651, 0.7299], ["O", 0.5736, 0.0376, 0.7202], ["Al", 0.8113, 0.5036, 0.8483], ["O", 0.9057, 0.8183, 0.8218], ["O", 0.5939, 0.9445, 0.766], ["O", 0.6627, 0.0819, 0.8412], ["N", 0.3104, 0.6331, 0.9615], ["Al", 0.3225, 0.4926, 0.9458], ["O", 0.5397, 0.6755, 0.7133], ["Al", 0.7346, 0.9467, 0.7458], ["Al", 0.7452, 0.9235, 0.8805], ["Si", 0.6999, 0.9548, 0.9448], ["O", 0.3685, 0.733, 0.7412], ["Al", 0.3203, 0.3217, 0.6338], ["N", 0.8348, 0.6247, 0.6257], ["Al", 0.9312, 0.9289, 0.9266], ["Si", 0.7248, 0.6393, 0.8917], ["N", 0.405, 0.8973, 0.6737], ["N", 0.3491, 0.5896, 0.858], ["Al", 0.4945, 0.2597, 0.7398], ["N", 0.9186, 0.081, 0.6606], ["O", 0.5906, 0.7135, 0.8204], ["O", 0.8319, 0.5977, 0.8781], ["N", 0.4516, 0.1749, 0.7057]]}, "definitions": "The barrier for holes is the channel's valence edge less the insulator's, and that for electrons is the insulator's conduction edge less the channel's. By our own rule, the glass's valence edge passes over one filled level for every 20 anions, which in oxides usually puts it 0.2 to 0.7 eV under the highest, and with nitrogen can put it further. Its conduction edge passes over up to as many empty levels that are spread over fewer than ten atoms.", "run_times": ["r²SCAN and HSE06 on the channel's crystal (4 atoms): 11 s on 16 vCPUs (Intel Xeon).", "melt, quench and vibrations of the glass with PET-MAD, 6 runs (124 atoms): 3,126 to 3,215 s each on 4 vCPUs (AMD EPYC).", "r²SCAN relaxation of the glass in the DFT code, 6 runs (124 atoms): 217 to 723 s each on 16 vCPUs (AMD EPYC).", "levels of the glass in the DFT code, once with HSE06 and twice with dielectric-dependent PBE0, 6 runs (124 atoms): 172 to 326 s each on 16 vCPUs (AMD EPYC, Intel Xeon).", "melt and quench of the insulator on the channel with PET-MAD, 10 runs (312 atoms): 786 to 1,884 s each on 16 vCPUs (AMD EPYC, Intel Xeon).", "r²SCAN relaxation of the stack in the DFT code, 10 runs (402 atoms): 315 to 1,106 s each on 16 vCPUs (AMD EPYC, Intel Xeon)."]}